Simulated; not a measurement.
{"formula": "CdTe", "space_group": "F-43m", "property": "the gap in a hybrid whose share of exact exchange follows the crystal's screening", "method": {"name": "a dielectric-dependent hybrid, starting from the crystal as relaxed in r²SCAN+rVV10", "program": "dft", "run_in": "DD-r²SCANH with spin–orbit coupling", "in_general": "DD-r²SCANH is r²SCAN with a share 1/ε∞ of exact exchange at every range. Elements beyond Ni bring spin–orbit coupling, except beside some lanthanides. Zero-point motion, narrowing wide gaps by up to 1 eV, is omitted. Allowing for both, over 39 solids (Riemelmoser et al., 2026, Nat. Commun. 17, 8323) its mean error was 0.1 eV for gaps under 4.5 eV and 0.4 above. HSE06 rivals it only below 2 eV. The DFT code gives the permittivity and the levels, and our own scripts find the band edges among them.", "caveats": ["This hybrid has no fitted number, but its authors chose r²SCAN as its base by agreement with measured band gaps, and this crystal may have been among those compared."]}, "notes": ["That share is the inverse of the electronic permittivity, which by perturbation theory in r²SCAN is 7.49."], "structure": {"cell": {"a": 6.52}, "sites": [["Cd", "4a", 0, 0, 0], ["Te", "4c", 0.25, 0.25, 0.25]], "relaxed_in": "r²SCAN+rVV10", "starting_structure": "a measured one from the Crystallography Open Database"}, "values": {"band_gap_by_DD-r²SCANH_in_eV": 1.59, "excess_of_the_least_direct_gap_over_the_band_gap_by_DD-r²SCANH_in_eV": 0, "electronic_permittivity_by_r²SCAN": 7.49}, "notes_on_the_results": {"notes": ["The DFT code calculated the crystal as relaxed in r²SCAN+rVV10, with no atom moved, in the dielectric-dependent hybrid DD-r²SCANH, which here is r²SCAN with 13.4% exact exchange at every range.", "Band gap in DD-r²SCANH, with spin–orbit coupling: 1.59 eV, direct, at Γ. Without the coupling the band gap is 1.88 eV."]}, "run_times": {"this_calculation": ["r²SCAN DFPT permittivity and Born charges with their ground state (2 atoms, 7×7×7 k-mesh, 10×10×10 non-uniform k-mesh for the field's response in a reduced basis): 59 s on 4 vCPUs (Intel Xeon).", "r²SCAN-based global hybrid single point (2 atoms, 6×6×6 k-mesh): 36 s on 16 vCPUs (Intel Xeon).", "r²SCAN+SOC single point with band energies (2 atoms, 5×5×5 k-mesh, with a search for the band edges over many further k-points): 11 s on 4 vCPUs (Intel Xeon).", "r²SCAN-based global hybrid+SOC single point (2 atoms, 6×6×6 k-mesh): 38 s on 16 vCPUs (Intel Xeon).", "Together these used 24 vCPU-minutes."]}}